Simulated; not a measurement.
{"formula": "SrBiMnFeO6", "space_group": "R3", "property": "phonon spectrum", "method": {"name": "harmonic phonons by finite displacements in r²SCAN+U", "program": "The DFT code for the forces and phonopy 4.13 for the dynamical matrices, with our own scripts for the force constants, their interpolation and the sums", "known_error": "In our tests of r²SCAN on magnetic insulators, mostly with a U, the highest optical frequency at Γ, without any longitudinal shift, was typically 1% from the measured one and at worst 35% (17 crystals), and the entropy, which lacks the spins' part, up to 22% too low (4). Those tests had phonopy's usual interpolation, and not this one, which hasn't been tested against measurement. It's least sure for the softest sound waves, which it can make too stiff or too soft, and so for the displacements, above all in layers, chains or molecules."}, "notes": ["The force constants are from frozen waves at 4 distinct wavevectors, on a superlattice that is at least 10 Å across.", "The LO–TO splitting is from Born charges and ε∞ found by perturbation theory with PBEsol+U, on the crystal as relaxed in PBEsol+U, with a U of 3.5 eV on Fe and 3.9 eV on Mn, so the longitudinal modes and the highest frequency are less sure than the rest.", "The sums over the modes are given whether or not the crystal survives to each temperature, and leave out anharmonicity, thermal expansion and the spins' part.", "An instability between the calculated wavevectors could be missed, as could a weak one to a uniform strain.", "The Debye temperature is that of a Debye spectrum with the same mean frequency, and can lie far from the usual one, which rests on the sound waves.", "Wavevectors q are in the reciprocal axes of the conventional cell.", "The vibrations are calculated without spin–orbit coupling, which can shift them with such heavy atoms.", "The remaining notes are on the crystal's structure and ground state.", "In our tests on oxides, the gap in r²SCAN with a U missed measured ones by 0.5 eV on average, and was about as often too wide as too narrow.", "r²SCAN+U can choose the wrong magnetic order, or give one to a crystal that really has none."], "structure": {"cell": {"a": 5.507, "c": 13.349}, "sites": [["Sr", "3a", 0, 0, 0], ["Bi", "3a", 0, 0, 0.4788], ["Mn", "3a", 0, 0, 0.2518], ["Fe", "3a", 0, 0, 0.7533], ["O", "9b", 0.0214, 0.554, 1.0109], ["O", "9b", 0.1139, 0.3425, 0.8399]], "relaxed_in": "r²SCAN+U (U = 1.7 eV on Mn and 2.5 eV on Fe)", "starting_structure": "a calculated one from the Materials Project"}, "values": {"has_imaginary_modes": false, "highest_frequency_cm-1": 704, "optical_frequencies_at_gamma_cm-1": [90, 90, 120, 157, 157, 157, 191, 191, 230, 261, 261, 277, 316, 316, 336, 386, 386, 396, 406, 418, 418, 487, 487, 524, 545, 545, 674], "frequencies_at_zone_boundary_cm-1": {"q = (1/2, 0, 1/2)": [62, 72, 82, 107, 111, 120, 169, 180, 197, 224, 226, 262, 266, 274, 290, 304, 337, 351, 367, 375, 400, 409, 460, 466, 490, 502, 515, 540, 659, 692], "q = (0, 0, 3/2)": [62, 62, 97, 125, 127, 127, 172, 172, 224, 224, 229, 263, 268, 268, 300, 305, 325, 325, 386, 386, 410, 410, 435, 471, 471, 496, 545, 545, 641, 704], "q = (0, 1/2, 1)": [63, 79, 84, 101, 120, 133, 160, 178, 199, 217, 232, 270, 275, 284, 288, 312, 320, 330, 357, 378, 412, 424, 464, 467, 495, 510, 537, 545, 616, 653]}, "dispersion_cm-1": {"(ζ, 0, 0)": {"ζ = 0": [0, 0, 0, 90, 118, 120, 157, 157, 164, 191, 196, 230, 261, 277, 312, 316, 336, 348, 386, 396, 399, 406, 418, 449, 487, 487, 524, 545, 627, 674], "ζ = 3/4*": [63, 71, 92, 113, 122, 131, 170, 179, 205, 224, 229, 249, 267, 276, 287, 306, 325, 351, 379, 385, 397, 409, 449, 470, 483, 496, 537, 544, 639, 683], "ζ = 3/2": [63, 79, 84, 101, 120, 133, 160, 178, 199, 217, 232, 270, 275, 284, 288, 312, 320, 330, 357, 378, 412, 424, 464, 467, 495, 510, 537, 545, 616, 653]}, "(ζ, ζ, 0)": {"ζ = 0": [0, 0, 0, 90, 118, 120, 157, 157, 164, 191, 196, 230, 261, 277, 312, 316, 336, 348, 386, 396, 399, 406, 418, 449, 487, 487, 524, 545, 627, 674], "ζ = 1/3*": [64, 78, 88, 108, 119, 133, 181, 188, 206, 217, 231, 250, 264, 273, 286, 319, 329, 344, 367, 382, 396, 412, 465, 473, 493, 504, 521, 542, 644, 667], "ζ = 1/2": [63, 79, 84, 101, 120, 133, 160, 178, 199, 217, 232, 270, 275, 284, 288, 312, 320, 330, 357, 378, 412, 424, 464, 467, 495, 510, 537, 545, 616, 653]}, "(0, 0, ζ)": {"ζ = 0": [0, 0, 0, 90, 90, 122, 157, 157, 172, 191, 191, 231, 261, 261, 316, 316, 336, 348, 386, 386, 402, 418, 418, 451, 487, 487, 545, 545, 616, 674], "ζ = 3/4*": [50, 54, 91, 96, 117, 125, 159, 169, 180, 205, 209, 245, 265, 270, 312, 320, 332, 334, 381, 385, 408, 420, 422, 474, 476, 482, 544, 546, 628, 689], "ζ = 3/2": [62, 62, 97, 125, 127, 127, 172, 172, 224, 224, 229, 263, 268, 268, 300, 305, 325, 325, 386, 386, 410, 410, 435, 471, 471, 496, 545, 545, 641, 704]}}, "density_of_states": {"bin_width_cm-1": 40, "percent_of_modes": [0, 7, 8, 6, 8, 9, 8, 8, 7, 8, 5, 7, 7, 6, 0, 2, 3, 1]}, "mean_frequency_cm-1": 316, "mean_frequency_by_element_cm-1": {"Sr": 142, "Bi": 93, "Mn": 335, "Fe": 251, "O": 390}, "debye_temperature_of_the_mean_frequency_K": 607, "widest_gap_cm-1": 69, "branch_groups": [{"branches": 6, "range_cm-1": [0, 136], "kinetic_energy_percent": {"Bi": 46, "Sr": 36}}, {"branches": 22, "range_cm-1": [147, 547], "kinetic_energy_percent": {"O": 71, "Mn": 12, "Fe": 12}}, {"branches": 2, "range_cm-1": [616, 704], "kinetic_energy_percent": {"O": 94}}], "zero_point_energy_meV_per_atom": 58.8, "vibrational_free_energy_meV_per_atom": {"50 K": 59, "100 K": 57, "200 K": 46, "298 K": 28, "600 K": -66, "1000 K": -247}, "vibrational_entropy_J_per_K_mol_atoms": {"50 K": 1.6, "100 K": 5.6, "200 K": 14.3, "298 K": 21.6, "600 K": 37.0, "1000 K": 49.3}, "isochoric_heat_capacity_J_per_K_mol_atoms": {"50 K": 3.4, "100 K": 8.6, "200 K": 16.4, "298 K": 20.1, "600 K": 23.5, "1000 K": 24.4}, "isochoric_specific_heat_at_298_K_J_per_g_K": 0.399, "mean_on_site_force_constant_N_per_m": {"Sr": 121, "Bi": 155, "Mn": 417, "Fe": 232, "O": 164}, "rms_displacement_along_one_axis_at_298_K_Å": {"Sr": 0.077, "Bi": 0.079, "Mn": 0.055, "Fe": 0.064, "O": 0.082}, "rms_displacement_along_one_axis_at_0_K_Å": {"Sr": 0.039, "Bi": 0.032, "Mn": 0.034, "Fe": 0.038, "O": 0.057}, "rms_displacement_by_axis_at_298_K_Å": {"Sr": {"c": 0.079, "perpendicular to c": 0.076}, "Bi": {"c": 0.068, "perpendicular to c": 0.084}, "Mn": {"c": 0.053, "perpendicular to c": 0.056}, "Fe": {"c": 0.065, "perpendicular to c": 0.064}, "O": {"c": 0.082, "perpendicular to c": 0.082}}}, "ground_state": {"method": "r²SCAN+U", "program": "dft", "energy_above_hull_meV_per_atom": 8, "magnetic_order": "ferromagnetic"}, "notes_on_the_results": {"notes": ["For the interpolation, each force constant, apart from the dipoles' part, which is summed by Ewald's method, is shared among its pair's periodic images, with weights that fall as the seventh power of their distance, and the shares are then adjusted to meet Born and Huang's conditions of rotational invariance and zero stress. That leaves the modes at the superlattice's own wavevectors as they were calculated.", "The optical frequencies at Γ are without the shift of the longitudinal modes, which takes none above the highest.", "The zone's boundary is listed only where a wave doubles the cell. The softest mode there has 92% of its kinetic energy on Bi, and moves the atoms mostly perpendicular to c. Bi moves furthest.", "The forces are those of its calculated ferromagnetic order at 0 K.", "The dispersion's lines are in the reciprocal axes of the conventional cell, and run from Γ up to the wave that doubles the primitive cell. A point with * is interpolated, which is least sure for the lowest branches, and can make a real mode imaginary, or an imaginary one real. At ζ = 0 the longitudinal modes have their shift for that direction."]}, "run_times": {"this_property": ["r²SCAN+U single point (10 atoms, 6×6×6 k-mesh, spin-polarised): 26 s on 4 vCPUs (AMD EPYC).", "r²SCAN+U single point, 92 runs (spin-polarised): from 13 s (10 atoms, 6×6×6 k-mesh) to 39 s (20 atoms, 108 k-points) on 16 vCPUs (AMD EPYC), summing to 43 min.", "PBEsol+U single point, 2 runs (10 atoms, spin-polarised): 10 s (80 k-points) and 12 s (7×7×7 k-mesh) on 4 vCPUs.", "PBEsol+U relaxation (10 atoms, 80 k-points, spin-polarised, 7 steps): 18 s on 4 vCPUs (Intel Xeon 6975P-C).", "PBEsol+U single point with band energies, 3 runs (10 atoms, 7×7×7 k-mesh, spin-polarised): from 22 s (bands at 33 k-points) to 51 s (bands at 15 k-points) on 4 vCPUs, summing to 1.9 min.", "PBEsol+U DFPT permittivity and Born charges with their ground state (10 atoms, 6×6×6 k-mesh, further k-points of its own for the field's response, spin-polarised): 33 s on 16 vCPUs (AMD EPYC).", "phonopy, phonon spectrum and thermal properties from given force constants (10 atoms): 5 s on 4 vCPUs (AMD EPYC).", "phonopy, phonon spectrum and thermal properties from given force constants (10 atoms): 11 s on 1 vCPU (Intel Xeon).", "phonopy, phonon density of states from given force constants (10 atoms): 5 s on 1 vCPU (Intel Xeon).", "phonopy, phonon dispersion from given force constants (10 atoms): 1 s on 1 vCPU (Intel Xeon).", "Together these used 12 vCPU-hours."]}}